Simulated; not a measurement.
{"formula": "OsAs2", "space_group": "Pnnm", "property": "a U for most anions' p and metals' d shells, and the gap", "method": {"name": "ACBN0, starting from the crystal as relaxed in r²SCAN", "program": "Octopus 16.4; Quantum ESPRESSO 7.5", "run_in": "PBEsol+U by ACBN0", "as_run": ["Octopus calculated a U, less its J, for each shell below, from its own orbitals and occupations by ACBN0, self-consistently in PBEsol, without spin or spin–orbit coupling and with no atom moved."], "by_quantity": ["band gap: PBEsol with ACBN0's U's"], "in_general": "ACBN0 gives most anions' p shells and most metals' filled or filling d shells a U, from their Hartree–Fock energy, self-consistently in PBEsol without spin–orbit coupling. Its orbitals aren't orthogonalised, which can change gaps by 1 eV. A magnet starts from its ground state's order, and its orbitals' states aren't searched. On 67 crystals, four magnetic, our tests missed measured gaps by 0.5 eV on average, and by up to 2.4. Octopus calculates the U's and the bands, and Quantum ESPRESSO checks the gap with the same U's. Our own scripts read the gaps from them."}, "notes": ["Octopus calculated a U, less its J, for each shell below, from its own orbitals and occupations by ACBN0, self-consistently in PBEsol, without spin or spin–orbit coupling and with no atom moved.", "Hubbard U: Os 5d 3.52 and As 4p 2.98 eV. No other shell gets one. A state counts towards a U by its share on that shell, so the U is smaller, often by half, where the shell's band mixes with another.", "The band edges were sought on the k-mesh, and at the ground state's own edges and nearest valleys."], "structure": {"cell": {"a": 5.42, "b": 6.208, "c": 3.041}, "sites": [["Os", "2a", 0, 0, 0], ["As", "4g", 0.171, 0.3664, 0]], "relaxed_in": "r²SCAN", "starting_structure": "a measured one from the Crystallography Open Database"}, "values": {"band_gap_by_ACBN0_in_eV": 0.88, "mean_U_of_the_most_electronegative_anion's_p_shell_by_ACBN0_in_eV": 3.0}, "notes_on_the_results": {"notes": ["Band gap: those U's give 0.88 eV (Quantum ESPRESSO, which checks it, gives 0.90 eV). It is indirect, and the least direct one is 1.20 eV. In plain PBEsol, on the same structure, the gap is 0.64 eV."]}, "run_times": {"this_calculation": ["Octopus, PBEsol ACBN0 self-consistent DFT+U ground state with a second run without U (6 atoms, 96 k-points, 18×32×38 real-space grid): 7.5 min on 16 vCPUs (Intel Xeon)."]}}